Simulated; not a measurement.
{"formula": "GaSnI2Cl", "space_group": "Cmcm", "property": "effective masses", "method": {"name": "r²SCAN+rVV10 without spin–orbit coupling or phonons, as the bare bands' conductivity masses, averaged over each edge's carriers at 300 K", "program": "The DFT code and BoltzTraP2 26.3.1", "known_error": "In our tests against HSE06 with spin–orbit coupling, r²SCAN's mean masses were 8% off for the electrons of 12 semiconductors and 13% off for the holes of nine, which were mostly too light."}, "notes": ["The layers lie in the ac plane.", "A carrier's mass is the harmonic mean over directions.", "The distance to the next band is the least at one k-point, among the states within 0.1 eV of the edge.", "Spin–orbit coupling on its heavy atoms can change the masses markedly.", "Coordinates of k are in the reciprocal axes of the conventional cell.", "The remaining notes are on the crystal's structure and ground state.", "The gap of a halide in r²SCAN+rVV10 is typically 25 to 35% too narrow, by our tests.", "With spin–orbit coupling a gap in r²SCAN+rVV10 is usually too narrow, so it needn't be nearer the real one than the gap without."], "values": {"electron_mass_mₑ": 0.46, "electron_masses_by_direction_mₑ": {"along c": 0.4, "along b": 0.46, "along a": 0.56}, "electron_mass_within_layers_mₑ": 0.47, "electron_density_of_states_mass_mₑ": 0.73, "effective_density_of_conduction_states_at_300_K_per_cm3": 1.6e+19, "conduction_bottom_at": "zone-boundary point k = (0.5, 0.5, 0)", "distance_to_the_next_conduction_band_eV": 0.06, "hole_mass_mₑ": 0.54, "hole_masses_by_direction_mₑ": {"along a": 0.42, "along b": 0.47, "along c": 0.92}, "hole_mass_within_layers_mₑ": 0.58, "hole_density_of_states_mass_mₑ": 1.0, "effective_density_of_valence_states_at_300_K_per_cm3": 2.7e+19, "valence_top_at": "near k = (0.23, 0, 0)", "distance_to_the_next_valence_band_eV": 0.18}, "structure": {"cell": {"a": 4.466, "b": 14.562, "c": 10.443}, "sites": [["Ga", "4c", 0, 0.2838, 0.25], ["Sn", "4a", 0, 0, 0], ["I", "8f", 0, 0.3539, 0.5608], ["Cl", "4c", 0, 0.9189, 0.25]], "relaxed_in": "r²SCAN+rVV10", "starting_structure": "a calculated one from the Alexandria database"}, "ground_state": {"method": "r²SCAN+rVV10", "program": "dft", "energy_above_hull_meV_per_atom": 95, "magnetic_order": "none"}, "run_times": {"this_property": ["r²SCAN+rVV10 single point with band energies, 6 runs (10 atoms, 45 k-points): from 6 s (bands at 40 k-points) to 22 s (bands at 320 k-points) on 16 vCPUs (Intel Xeon), summing to 1.8 min.", "r²SCAN+rVV10 single point with band energies (10 atoms, 45 k-points, bands at 1 k-point): 10 s on 4 vCPUs (Intel Xeon).", "BoltzTraP2, band interpolation and Boltzmann transport (10 atoms, 4 bands, 671 irreducible k-points): 14 s on 4 vCPUs (Intel Xeon).", "Together these used 30 vCPU-minutes."]}}